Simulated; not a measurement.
{"fragment": "I", "formula": "I", "covered_by": "F*, 8 in the cell, or 5.1 a nm²", "face": "PtSi(011)", "about": "Part of a network of reactions for the thermal atomic layer deposition of PtSi on itself. The slab was cut from the crystal at rev-vdW-DF2's lattice (a = 5.657, b = 3.626, c = 5.967 Å), and is 8.2 Å thick, with its lowest 50% of atoms held and Si outermost. In rev-vdW-DF2 it had the lowest surface energy of 37 endings of 9 low-index faces that aren't polar, each in its smallest cell, at chemical potentials midway between those of the film's equilibria with its two neighbouring solids. In rev-vdW-DF2's tests of this slab with Cl, CO and an adatom, a finer k-mesh than the energies' moved an energy of adsorption by up to 0.02 eV (1.4%), and more held layers by 0.11 eV (9.7%), where the percentages are of those energies' mean size.", "method": "Plane-wave PAW DFT in our DFT code. rev-vdW-DF2 made the structures and vibrations, from starts that learned potentials proposed, and r²SCAN+rVV10, optB88-vdW and RPBE are single points on those structures. optB88-vdW is close kin to rev-vdW-DF2, so their agreement shows little. RPBE has no dispersion, so it binds large fragments too weakly, to the slab and to each other. A star marks what is adsorbed. Energies are electronic, with no zero-point energy unless they say so. PET-MAD ran with D3 dispersion. The slab is Pt48Si48, with its lowest 48 atoms held, in a cell of 1.58 nm² by 22.5 Å, with a dipole correction. Its k-mesh is 2×2 shifted for structures and 2×2 shifted for energies, which are extrapolated from a Gaussian smearing of 0.2 eV. Each energy had a search for lower electronic states. rev-vdW-DF2's also tested for a magnet, and the other methods have spin only where it found one. In a bond or a structure the slab's atoms are marked (s) and the layer's (l), and z is from the slab's highest atom under the layer alone. Atoms count as bonded within 1.22 times the sum of their covalent radii plus 0.1 Å, and hollows of different stacking aren't told apart. Wavenumbers are with the slab held still, so by the reduced mass the stretch of a bond to one of its atoms is too low, by up to about half where that atom is much the lighter. The layer is held still too, so the stretch of a heavy atom's bond to one of its light atoms can be several times too low. The layer's copies are spectators, and whatever the equation names is added to them. Every structure has that same count, which stay whole on the slab but are arranged anew, and its energy is taken against the layer alone, as its own search arranged it, which needn't be the lowest way. What is added can squeeze the spectators into the rest of a small cell, which can cost more than on a wide face at this coverage. Only a metal atom that is added, bare or in a complex, may bond to spectators, and not if one of its ligands is their like. Any other bond to one counts as another species, and so as another step. Whether such a layer would form, or last at a process's temperature, isn't tested here.", "the_layer_alone_in_rev-vdW-DF2": {"copies_by_their_bonds": {"F to 1 Si": 8}}, "known_errors": ["Against 9 binding energies of H, O and small molecules on Ru, Rh and Ir, derived from measurements, the mean absolute error was 0.33 eV (29% of the mean size) in rev-vdW-DF2, 0.49 (43%) in r²SCAN+rVV10, 0.33 (29%) in optB88-vdW and 0.29 (25%) in RPBE. In rev-vdW-DF2, all of them were too strong. RPBE's error is mostly that of NH₃ and two alkanes, which it binds too weakly or not at all. In rev-vdW-DF2, 7 differences between them of over 0.2 eV (0.61 on average) were 25% off, and 100% had the right sign. So rev-vdW-DF2 missed our pass mark (0.2 eV and 25%, with differences under 50% off and 85% right in sign). Trends between faces are barely tested. No measured case had a halogen, a precursor or a large ligand, or was on Mo or a compound.", "That check is of clean faces. Among spectators only two values were checked, water's binding among O on Ru and CO's barrier to burning among O on Rh (with 0.44 of a layer, against the measured 0.5), and the mean absolute error was 0.18 eV (20% of the mean size) in rev-vdW-DF2, 0.33 (37%) in r²SCAN+rVV10, 0.18 (21%) in optB88-vdW and 0.27 (30%) in RPBE. These are too few for a pass.", "A lower arrangement may exist. A fragment that is no step's reactant has seldom had such a start.", "Of 161 random states and tops on covered faces, a search twice as long from another seed found one lower by over 0.1 eV for 29 (18%), by 1.12 eV at most, and only a higher one for 25. It found one for 1 of the 2 that had none.", "In 14 random cases with no spin in the narrower cells, VASP's r²SCAN+rVV10 gave the saddles' heights over their two ends within 0.008 eV of this program's on average (1.0% of their mean size), and 0.04 eV at worst."], "search": "The learned potential PET-MAD relaxed 60 starts, and then 32 changes to the lowest. Some were set aside, as one of the slab's atoms left its site (24 starts). Another learned potential relaxed the lowest again. DFT relaxed 4 of the proposed structures.", "reaction": "I(g) → I*", "its_energy_eV": {"covered": {"rev-vdW-DF2": -1.78, "r²SCAN+rVV10": -1.78, "optB88-vdW": -1.77, "RPBE": -0.96, "range": "0.82 eV, 52% of their mean size (0.01 eV without RPBE)", "signs": "agree"}, "clean": {"rev-vdW-DF2": -2.73, "r²SCAN+rVV10": -2.89, "optB88-vdW": -2.72, "RPBE": -2.31}}, "rise_from_the_clean_face_eV": {"rev-vdW-DF2": 0.95, "r²SCAN+rVV10": 1.1, "optB88-vdW": 0.95, "RPBE": 1.35, "range": "0.40 eV, 37% of their mean size (0.15 eV without RPBE)", "signs": "agree"}, "in_rev-vdW-DF2": {"bonded": "I to 2 Pt", "bonded_on_the_clean_face": "I to 1 Si", "bonds_to_the_slab_Å": {"I1–Pt(s)": [2.8, 2.96]}, "bader_charge_e": -0.05, "work_function_eV": {"the_layer_alone": 6.17, "with_it": 6.04}, "wavenumbers_cm-1": "37 79 112", "to_the_nearest_spectators_Å": ["I1–F(l) 3.18", "I1–F(l) 3.23", "I1–F(l) 3.86"], "structure_Å": "I1 0.00 0.00 1.58; Pt(s) 1.51 -0.46 -0.93; Pt(s) -1.30 0.63 -0.82; F(l) 1.25 -2.92 1.63; F(l) -1.04 3.06 1.63; F(l) -3.84 0.40 1.57"}, "run_times": ["a search for a fragment's layers with the learned potential PET-MAD (120 atoms): 4,439 s on 16 vCPUs (AMD EPYC).", "anneals by molecular dynamics, and relaxations with a learned potential, and not DFT (104 atoms): 102 s on one shared H100.", "relaxations with a learned potential, and not DFT, 2 runs (104 to 105 atoms): 1 s each on one shared H100.", "rev-vdW-DF2 relaxation of a slab in our DFT code, 6 runs (104 to 105 atoms): 55 to 272 s each on 16 vCPUs (AMD EPYC, Intel Xeon).", "rev-vdW-DF2 single point on a slab in our DFT code, with a search for lower electronic states, 5 runs (104 to 105 atoms): 64 to 875 s each on 16 vCPUs (AMD EPYC, Intel Xeon).", "a search for a fragment's poses with the learned potential PET-MAD (97 atoms): 67 s on 16 vCPUs (AMD EPYC).", "a search for a fragment's poses among spectators with the learned potential PET-MAD (105 atoms): 502 s on 16 vCPUs (Intel Xeon).", "r²SCAN+rVV10 single point on a slab in our DFT code, with a search for lower electronic states, 2 runs (104 to 105 atoms): 189 to 207 s each on 16 vCPUs (Intel Xeon).", "optB88-vdW single point on a slab in our DFT code, with a search for lower electronic states, 2 runs (104 to 105 atoms): 61 to 146 s each on 16 vCPUs (Intel Xeon).", "RPBE single point on a slab in our DFT code, with a search for lower electronic states, 2 runs (104 to 105 atoms): 44 to 64 s each on 16 vCPUs (AMD EPYC, Intel Xeon).", "rev-vdW-DF2 force constants of an adsorbate by finite differences in our DFT code (105 atoms): 285 s on 16 vCPUs (Intel Xeon)."]}